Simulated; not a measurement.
{"formula": "Na2CdSnCl6", "space_group": "R3", "property": "spin–orbit splittings at the band edges", "method": {"name": "r²SCAN with spin–orbit coupling", "program": "dft", "known_error": "In our tests on 11 semiconductors with no atom heavier than tellurium, r²SCAN's split-off energies were typically 5% under the measured ones (in Carrier and Wei, arXiv:cond-mat/0403409), while its gaps are usually too narrow, and its spin splittings have had only one test against measurement (Sakano et al., arXiv:1205.3005)."}, "notes": ["The bands, and so the gap, were made self-consistent with spin–orbit coupling, with no atom moved.", "Coordinates of k are in the reciprocal axes of the conventional cell.", "The remaining notes are on the crystal's structure and ground state.", "The gap of a halide in r²SCAN+rVV10 is typically 25 to 35% too narrow, by our tests."], "structure": {"cell": {"a": 6.904, "c": 18.639}, "sites": [["Na", "3a", 0, 0, 0], ["Na", "3a", 0, 0, 0.4948], ["Cd", "3a", 0, 0, 0.6939], ["Sn", "3a", 0, 0, 0.1975], ["Cl", "9b", 0.0242, 0.339, 0.7625], ["Cl", "9b", 0.0346, 0.6635, 0.2672]], "relaxed_in": "r²SCAN+rVV10", "starting_structure": "a calculated one from the Alexandria database"}, "values": {"r²SCAN_gap_without_the_coupling_eV": 3.21, "r²SCAN_gap_with_the_coupling_eV": 3.18, "valence_top_at": "zone-boundary point k = (0, 0.5, 1)", "conduction_bottom_at": "zone-boundary point k = (0.5, 0, 0.5)", "valence_spin_splitting_meV": 0, "valence_spin_splitting_coefficient_α_eV_Å": "under 0.05", "conduction_spin_splitting_meV": 0, "conduction_spin_splitting_coefficient_α_eV_Å": 0.1}, "ground_state": {"method": "r²SCAN+rVV10", "program": "dft", "energy_above_hull_meV_per_atom": 38, "magnetic_order": "none"}, "notes_on_the_results": {"notes": ["Without the coupling, neither edge is a threefold level that lies clear of the other bands, so no split-off energy is given.", "Spins at the valence edge: the band's two branches lie within 1 meV of each other. Near the zone-boundary point k = (0, 0.5, 1) they have no splitting that is linear in k, or one with a coefficient under 0.05 eV Å. The fit gives about 0.019, which is too small to be resolved here.", "Spins at the conduction edge: the band's two branches lie within 1 meV of each other. Near the zone-boundary point k = (0.5, 0, 0.5) they part by 2αk, with a linear coefficient α of 0.10 eV Å roughly along [3 1 1], 0.07 roughly along [1 3 0], and next to nothing at right angles to both. The spins mix Rashba's pattern with a radial one. Their component along any one axis makes up at most 71% of their squared length, with each direction of k weighted by its splitting squared. The points that are equivalent to it, or nearly, have other axes, and over them all the share is 34%. Rashba's pattern makes up 26% of the spins' squared length, with the same weights."]}, "run_times": {"this_property": ["r²SCAN single point, 2 runs (10 atoms): 16 s (50 k-points) and 23 s (196 k-points) on 4 vCPUs (Intel Xeon).", "r²SCAN single point with band energies, 2 runs (10 atoms, 50 k-points): 18 s (bands at 42 k-points) and 23 s (bands at 17 k-points) on 4 vCPUs (Intel Xeon).", "r²SCAN+SOC single point with band energies (10 atoms, 50 k-points, with a search for the band edges over many further k-points): 40 s on 16 vCPUs (Intel Xeon).", "Together these used 16 vCPU-minutes."]}}